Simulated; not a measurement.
{"formula": "CaPd6As4", "space_group": "P-6m2", "property": "plasma frequency and Fermi velocity", "method": {"name": "r²SCAN", "program": "The DFT code and BoltzTraP2 26.3.1", "known_error": "In our tests on 28 metals, its plasma frequencies missed the measured ones by 13% in the median and were mostly too high, most of all in the magnets Fe and FeSn, at 1.7 and 2.6 times the measured."}, "notes": ["BoltzTraP2 interpolated the bands from 252 irreducible k-points. The sums over the Fermi surface are at 300 K, without spin–orbit coupling. The plasma frequency is Drude's, unscreened. All electrons are taken to have one mean free path λ, which isn't calculated. Correlations that make electrons heavier are left out."], "structure": {"cell": {"a": 7.396, "c": 3.925}, "sites": [["Ca", "1a", 0, 0, 0], ["Pd", "3j", 0.537, 0.463, 0], ["Pd", "3k", 0.1981, 0.8019, 0.5], ["As", "1c", "1/3", "2/3", 0], ["As", "3k", 0.8149, 0.1851, 0.5]], "relaxed_in": "r²SCAN", "starting_structure": "a calculated one from the Alexandria database"}, "values": {"plasma_frequency_eV": 3.41, "rms_fermi_velocity_1e5_m_per_s": 3.87, "resistivity_times_mean_free_path_1e-16_ohm_m2": 17.5, "lowest_plasma_frequency_eV": 3.04, "highest_plasma_frequency_eV": 4.06, "resistivity_times_mean_free_path_along_best_axis_1e-16_ohm_m2": 13.3, "resistivity_times_mean_free_path_along_worst_axis_1e-16_ohm_m2": 20.8}, "ground_state": {"method": "r²SCAN", "program": "dft", "energy_above_hull_meV_per_atom": 31, "magnetic_order": "none"}, "notes_on_the_results": {"notes": ["The plasma frequency is 3.04 eV in the ab plane and 4.06 along c, with a root mean square of 3.41. On their own k-mesh, these sums have 0.50 states per eV and atom at the Fermi level.", "The resistivity times λ is 20.8 × 10⁻¹⁶ Ω m² in the ab plane and 13.3 along c, with a harmonic mean of 17.5."]}, "run_times": {"this_property": ["r²SCAN single point with band energies (11 atoms, 270 k-points, bands at 56 k-points): 33 s on 4 vCPUs (AMD EPYC).", "r²SCAN single point with band energies, 4 runs (11 atoms, 270 k-points): from 18 s (bands at 108 k-points) to 34 s (bands at 320 k-points) on 16 vCPUs (AMD EPYC), summing to 1.8 min.", "BoltzTraP2, band interpolation and Boltzmann transport, 3 runs (11 atoms, 6 bands): from 3 s (56 irreducible k-points) to 5 s (252 irreducible k-points) on 4 vCPUs (AMD EPYC), summing to 12 s.", "Together these used 32 vCPU-minutes."]}}